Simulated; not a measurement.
{"formula": "LaRh2Sb2", "space_group": "P4/nmm", "property": "Mössbauer parameters", "of": {"nucleus": "121Sb"}, "method": {"name": "r²SCAN", "program": "dft", "known_error": "In our tests its isomer shifts missed 16 measured ones by 0.5 mm/s on average, and its quadrupole couplings missed 83 measured ones of various elements, three of them Sb's, by 10% in the median."}, "notes": ["The parameters are for atoms at rest. Velocities are for the γ ray of 37.13 keV. The coupling is eQVzz, for the ground level's tabulated quadrupole moment Q of −543 mb (Stone, IAEA, INDC(NDS)-0833, 2021). A site's number counts its element's sites in the structure's order.", "The hyperfine field rests on the calculated magnetic order, leaves out its orbital and dipolar parts, and isn't given as a value. At Sb in Pd₂MnSb it was 15% too large (Phys. Rev. C 13, OSTI 7362589).", "The isomer shift is against InSb, from the density at the nucleus by a straight line that is fitted to the measured shifts of 16 sites. In our tests that line put InSb itself at +0.47 mm/s, and not at zero. How well it ranks similar crystals hasn't been tested.", "Spin–orbit coupling is left out, which can move the gradients at and beside Sb. In our tests it moved some heavy elements' by next to nothing, and Bi's in Bi₂Se₃ by over half.", "The gradients are those of the magnetic state, whose order, uneven filling of the orbitals or slight distortion can give a site a gradient or an asymmetry that the structure's symmetry forbids.", "The remaining notes are on the crystal's structure and ground state.", "The magnetic orders were compared without spin–orbit coupling, which is strong on Rh, and can change which is lowest."], "caution": "The crystal's structure or ground state is in some doubt; see the notes after the results.", "structure": {"origin_choice": 2, "cell": {"a": 4.568, "c": 10.447}, "sites": [["La", "2c", 0.25, 0.25, 0.2473], ["Rh", "2a", 0.75, 0.25, 0], ["Rh", "2c", 0.25, 0.25, 0.6207], ["Sb", "2b", 0.75, 0.25, 0.5], ["Sb", "2c", 0.25, 0.25, 0.8692]], "relaxed_in": "r²SCAN", "starting_structure": "a calculated one, made by putting other elements into a structure from the Materials Project or the Crystallography Open Database and relaxing it with the learned potential PET-OMat"}, "values": {"sites": {"Sb1": {"isomer_shift_mm_per_s": 1.43, "quadrupole_coupling_mm_per_s": 6.79, "Vzz_1e21_V_per_m2": -15.5, "asymmetry": 0, "Vzz_axis": "along c", "contact_hyperfine_field_T": null}, "Sb2": {"isomer_shift_mm_per_s": 2.09, "quadrupole_coupling_mm_per_s": 0.94, "Vzz_1e21_V_per_m2": -2.15, "asymmetry": 0, "Vzz_axis": "along c (towards a neighbouring Rh)", "contact_hyperfine_field_T": null}}, "mean_isomer_shift_mm_per_s": 1.76}, "ground_state": {"method": "r²SCAN", "program": "dft", "energy_above_hull_meV_per_atom": 0, "magnetic_order": "antiferromagnetic", "kind_of_order_is_decided_in_this_method": false}, "notes_on_the_results": {"notes": ["At Sb1 the calculation gives a contact hyperfine field of zero.", "At Sb2 the calculation gives a contact hyperfine field of size 5.7 T.", "By Löwdin's projections, Sb1's valence shell holds 1.53 s and 3.35 p electrons, of which the p orbital along the axis of Vzz holds 1.25 electrons, and the two across it 1.05 each on average; Sb2's valence shell holds 1.50 s and 3.46 p electrons, of which the p orbital along the axis of Vzz holds 1.14 electrons, and the two across it 1.16 each on average. These counts move charge from anions to cations, so they compare only between sites with like neighbours, and to about 0.03 electron. In our tests an imbalance of under 0.2 electron followed the gradient poorly. In a few test crystals an s electron was worth about −19 mm/s of shift, and a p electron +1.", "The remaining notes are on the crystal's structure and ground state.", "The magnetic order is undecided, since the lowest states are too close to rank with confidence. DFT often gives a metal weak moments that the real one lacks, so this one's may not be real."]}, "run_times": {"this_property": ["r²SCAN single point with electric field gradients, 2 runs (20 atoms, spin-polarised): 36 s (256 k-points) and 68 s (484 k-points) on 16 vCPUs (AMD EPYC).", "r²SCAN single point (20 atoms, 256 k-points, spin-polarised): 47 s on 16 vCPUs (AMD EPYC).", "Together these used 40 vCPU-minutes."]}}